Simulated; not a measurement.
{"step": "SiH3I* → SiH3* + I*", "face": "PtSi(011)", "about": "Part of a network of reactions for the thermal atomic layer deposition of PtSi on itself. The slab was cut from the crystal at rev-vdW-DF2's lattice (a = 5.657, b = 3.626, c = 5.967 Å), and is 8.2 Å thick, with its lowest 50% of atoms held and Si outermost. In rev-vdW-DF2 it had the lowest surface energy of 37 endings of 9 low-index faces that aren't polar, each in its smallest cell, at chemical potentials midway between those of the film's equilibria with its two neighbouring solids. In rev-vdW-DF2's tests of this slab with Cl, CO and an adatom, a finer k-mesh than the energies' moved an energy of adsorption by up to 0.02 eV (1.4%), and more held layers by 0.11 eV (9.7%), where the percentages are of those energies' mean size.", "method": "Plane-wave PAW DFT in our DFT code. rev-vdW-DF2 made the structures and vibrations, from starts that learned potentials proposed, and r²SCAN+rVV10, optB88-vdW and RPBE are single points on those structures. optB88-vdW is close kin to rev-vdW-DF2, so their agreement shows little, and RPBE has no dispersion, so it binds large fragments too weakly. A star marks what is adsorbed. Each fragment is alone in its cell on a clean face, where a film that grows is crowded and rough. Energies are electronic, with no zero-point energy unless they say so. The slab is Pt48Si48, with its lowest 48 atoms held, in a cell of 1.58 nm² by 25 Å, with a dipole correction. Its k-mesh is 2×2 shifted for structures and 2×2 shifted for energies, which are extrapolated from a Gaussian smearing of 0.2 eV. Each energy had a search for lower electronic states. rev-vdW-DF2's also tested for a magnet, and the other methods have spin only where it found one. Wavenumbers are with the slab held still, so by the reduced mass the stretch of a bond to one of its atoms is too low, by up to about half where that atom is much the lighter. Reactants and products are each at their lowest found, and apart, from runs that aren't among those timed here. For a metal complex that any cycle doses, a whole silane, H2, O2, O3 and N2O, that is only among the forms in which it lands from the gas. Free molecules and solids were relaxed in rev-vdW-DF2 too, in cells and meshes of their own, and each method has one cutoff for them and the slab. Atoms count as bonded within 1.22 times the sum of their covalent radii plus 0.1 Å, and hollows of different stacking aren't told apart.", "search": "The learned potential PET-MAD began 18 scans and 40 guesses with the bonds half made, and refined the lowest, which it also tried at 24 other places. Another learned potential climbed from 32 copies of the lowest tops. DFT tried 3 of the lowest paths, and a lower one may exist. Moves between sites and conformers are taken to be faster than the step. One calculator jumped between all these structures, which is the likely cause of any warning on its trajectory's energy.", "known_errors": ["Against 15 barriers of small molecules on Ru, Rh, Ir and NiAl, derived from measurements (three are those of functionals that match molecular beams, one of them RPBE), the mean absolute error was 0.41 eV (46% of the mean size) in rev-vdW-DF2, 0.50 (55%) in r²SCAN+rVV10, 0.35 (39%) in optB88-vdW and 0.16 (18%) in RPBE. On average rev-vdW-DF2 put the 7 from the gas 0.56 eV (77%) too low, the 5 splittings on the surface 0.29 eV (31%) too low and the 3 recombinations 0.28 eV (22%) too high. In rev-vdW-DF2, 29 differences between them of over 0.2 eV (0.87 on average) were 58% off, and 86% had the right sign. So rev-vdW-DF2 missed our pass mark (0.2 eV and 25%, with differences under 50% off and 85% right in sign). RPBE met it. Trends between faces are barely tested. No measured case had a halogen, a precursor or a large ligand, or was on Mo or a silicide.", "A random 162 steps were searched again on PET-MAD alone, about three times as hard and from another seed. In rev-vdW-DF2 its top was over 0.1 eV lower (about 14% of a typical barrier) in 24, and that much higher in 11. Only 10 of the lower ones were converged saddles that lead to the products, and those were at most 0.5 eV lower.", "As a test of the program alone, VASP made r²SCAN+rVV10 single points on the same structures for 1099 steps of smaller fragments without spin. Its barriers differed from our DFT code's by a mean 0.004 eV (0.6% of their mean size), and by at most 0.03."], "outcome": "The top is a saddle that was converged on DFT's forces, with a negative curvature along its mode. DFT relaxations from its two sides gave the structures before and after it. Those could stop at 0.05 eV/Å, so either may be a shelf and no true minimum.", "top_above_the_reactants_eV": {"rev-vdW-DF2": 0.12, "r²SCAN+rVV10": 0.1, "optB88-vdW": 0.14, "RPBE": 0.26, "range": "0.16 eV, 103% of their mean size (0.04 eV without RPBE)"}, "top_above_the_free_molecule_eV": {"rev-vdW-DF2": -0.36, "r²SCAN+rVV10": -0.44, "optB88-vdW": -0.38, "RPBE": 0.45, "range": "0.89 eV, 218% of their mean size (0.08 eV without RPBE)", "signs": "differ, but only by RPBE's"}, "reaction_energy_eV": {"rev-vdW-DF2": -1.37, "r²SCAN+rVV10": -1.6, "optB88-vdW": -1.35, "RPBE": -1.45, "range": "0.25 eV, 17% of their mean size (0.25 eV without RPBE)", "signs": "agree"}, "rates": {"about": "By transition-state theory, at kT/h over the highest in free energy of the top and the two sides, with no tunnelling, diffusion or count of equivalent paths. Where two fragments meet, a constant is per site, and is to be multiplied by both coverages. The adsorbate's atoms vibrate harmonically on a rigid slab, with imaginary modes and those under 50 cm⁻¹ raised to that, which understates the entropy of what is loosely bound.", "°C": [200, 300, 400], "forward": {"rev-vdW-DF2_zero_point_change_to_the_top_eV": -0.03, "rev-vdW-DF2_prefactor_over_the_top_at_300_°C_per_s": "9.6e+11", "log10_rate_constant_per_s": {"rev-vdW-DF2": [11.0, 11.2, 11.3], "r²SCAN+rVV10": [11.2, 11.3, 11.4], "optB88-vdW": [10.7, 11.0, 11.1], "RPBE": [9.5, 9.9, 10.3], "range": [1.7, 1.4, 1.1], "range_without_RPBE": [0.5, 0.3, 0.3]}}, "backward": {"rev-vdW-DF2_zero_point_change_to_the_top_eV": -0.02, "rev-vdW-DF2_prefactor_over_the_top_at_300_°C_per_s": "2.0e+12", "log10_rate_constant_per_s": {"rev-vdW-DF2": [-3.4, -0.6, 1.3], "r²SCAN+rVV10": [-5.7, -2.5, -0.3], "optB88-vdW": [-3.5, -0.7, 1.2], "RPBE": [-5.7, -2.6, -0.3], "range": [2.3, 2.0, 1.6], "range_without_RPBE": [2.3, 1.9, 1.6]}}, "from_the_gas": {"about": "Of an ideal gas that is trapped at every collision, and then either leaves or takes this step, on 15 sites a nm².", "collisions_per_site_and_s_at_10_Pa": [6400.0, 5800.0, 5400.0], "log10_chance_per_collision": {"rev-vdW-DF2": [-0.3, -0.6, -0.9], "r²SCAN+rVV10": [0.0, -0.2, -0.4], "optB88-vdW": [-0.2, -0.5, -0.7], "RPBE": [-8.5, -7.5, -6.8], "range": [8.5, 7.3, 6.4], "range_without_RPBE": [0.3, 0.4, 0.5]}}}, "in_rev-vdW-DF2": {"apart": {"SiH3I*": "I to 1 Si", "I*": "I to 1 Si", "SiH3*": "Si to 1 Si"}, "along_the_path": {"before": {"eV_against_the_top_on_the_structures_mesh": -0.11, "parting_Si1–I5_Å": 2.51, "bonded": "I to 1 Si"}, "top": {"eV_against_the_top_on_the_structures_mesh": 0.0, "parting_Si1–I5_Å": 2.71, "bonded": "I to 1 Si"}, "after": {"eV_against_the_top_on_the_structures_mesh": -1.5, "parting_Si1–I5_Å": 5.57, "bonded": "Si to 1 Si; I to 1 Si"}}, "at_the_top": {"bonds_to_the_slab_Å": {"I5–Si(s)": [2.8]}, "own_bonds_Å": {"Si1–H2": 1.48, "Si1–H3": 1.49, "Si1–H4": 1.49, "Si1–I5": 2.71}, "bader_charge_e": 0.05, "bader_charges_e": {"Si1": 2.29, "H2": -0.63, "H3": -0.61, "H4": -0.63, "I5": -0.36}, "work_function_eV": {"clean": 5.07, "with_it": 4.75}, "largest_move_of_a_slab_atom_Å": 0.11, "wavenumbers_cm-1": "125i 30 41 94 103 147 177 543 594 643 786 855 2069 2179 2225", "structure_Å": "Si1 0.00 0.00 2.11; H2 -0.80 -1.20 1.77; H3 0.69 0.80 1.06; H4 -0.30 0.65 3.41; I5 2.30 -1.33 2.67; Si(s) 2.78 -1.54 -0.08"}}, "notes": ["SiH3I* is taken as it lands from the gas, with no full bond from its Si to the slab. A form with one may be much lower, and may be the one in which it lands on another face.", "In RPBE the reactant lies above the free molecule at this structure, so that method's rates here mean little."], "run_times": ["a search for a fragment's poses with the learned potential PET-MAD (101 atoms): 187 s on 16 vCPUs (AMD EPYC).", "a search for a step's saddles with the learned potential PET-MAD (101 atoms): 1,402 s on 16 vCPUs (AMD EPYC).", "rev-vdW-DF2 search for a saddle and its ends in our DFT code, with the learned potential PET-MAD choosing the steps (101 atoms): 1,181 s on 16 vCPUs (AMD EPYC).", "rev-vdW-DF2 relaxation of a slab in our DFT code (96 atoms): 43 s on 16 vCPUs (AMD EPYC).", "rev-vdW-DF2 single point on a slab in our DFT code, with a search for lower electronic states, 3 runs (96 to 101 atoms): 25 to 322 s each on 16 vCPUs (AMD EPYC).", "r²SCAN+rVV10 single point on a slab in our DFT code, with a search for lower electronic states, 2 runs (96 to 101 atoms): 137 to 424 s each on 16 vCPUs (AMD EPYC, Intel Xeon).", "optB88-vdW single point on a slab in our DFT code, with a search for lower electronic states, 2 runs (96 to 101 atoms): 35 to 42 s each on 16 vCPUs (AMD EPYC).", "RPBE single point on a slab in our DFT code, with a search for lower electronic states, 2 runs (96 to 101 atoms): 25 to 48 s each on 16 vCPUs (AMD EPYC, Intel Xeon).", "searches for saddles and their ends with a learned potential, and not DFT (101 atoms): 14 s on one shared H100.", "rev-vdW-DF2 force constants of an adsorbate by finite differences in our DFT code (101 atoms): 1,892 s on 16 vCPUs (Intel Xeon)."]}